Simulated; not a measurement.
{"formula": "CuInP2S6", "space_group": "Cc", "property": "refractive index and optical absorption", "method": {"name": "r²SCAN+rVV10 by independent particles, moved to HSE06's gap, without excitons, local fields, phonons or spin–orbit coupling", "program": "dft", "known_error": "In our tests on 54 crystals with direct gaps over 1.2 eV, it missed the refractive index measured below the gap by 3% on average, while Abbe numbers were about a quarter too high, and absorption near the edge was often only half the measured."}, "notes": ["Local fields would lower the index and the absorption most for light polarised perpendicular to its layers. In our tests on four layered semiconductors, that index less the one within the layers was 0.2 to 0.6 too high, so a large birefringence may be half the real one, and a small one many times too small or of the wrong sign.", "The onsets share the error of HSE06's gap. In our tests on 80 compounds of Cu or Ag, HSE06 missed the measured gap by 0.35 eV on average, and was usually too narrow.", "The remaining notes are on the crystal's structure and ground state.", "r²SCAN+rVV10 puts Cu's and Ag's filled d levels too high, so such a compound's gap is typically 0.6 to 1.1 eV too narrow, and can close."], "structure": {"cell": {"a": 6.092, "b": 10.552, "c": 13.259, "beta": 98.86}, "sites": [["Cu", "4a", 0, 0.0852, 0], ["In", "4a", 0.0405, 0.2483, 0.6358], ["P", "4a", 0.0101, 0.418, 0.0356], ["P", "4a", 0.0626, 0.4172, 0.206], ["S", "4a", 0.1343, 0.4137, 0.4914], ["S", "4a", 0.1741, 0.0971, 0.4891], ["S", "4a", 0.1786, 0.2659, 0.9888], ["S", "4a", 0.396, 0.4245, 0.2485], ["S", "4a", 0.4016, 0.073, 0.2442], ["S", "4a", 0.4282, 0.2469, 0.7451]], "relaxed_in": "r²SCAN+rVV10", "starting_structure": "a calculated one from the Open Quantum Materials Database"}, "values": {"refractive_index_at_long_wavelengths": 2.54, "electronic_permittivity": 6.43, "refractive_index_at_589_nm": 2.7, "refractive_index_at_589_nm_by_polarisation": {"perpendicular to the ab plane": 2.4, "along b": 2.83, "along a": 2.84}, "birefringence_at_long_wavelengths": 0.353, "birefringence_at_589_nm": 0.433, "abbe_number": null, "onset_of_direct_absorption_at_1_per_μm_eV": 2.79, "onset_above_band_gap_eV": 0.11, "onset_of_direct_absorption_at_10_per_μm_eV": 3.54, "direct_absorption_at_589_nm_per_μm": 0, "efficiency_of_an_ideal_solar_cell_0.5_μm_thick_by_direct_absorption_percent": 6.9}, "ground_state": {"method": "r²SCAN+rVV10", "program": "dft", "energy_above_hull_meV_per_atom": 1, "magnetic_order": "none"}, "notes_on_the_results": {"notes": ["Every transition is moved up by 0.77 eV, which makes the least direct gap 2.69 eV, as in HSE06. That is also its band gap, to within 0.02 eV.", "The transition across r²SCAN+rVV10's least direct gap, at Γ, is weak: its Kane energy 2|p|²/m is 0.72 eV, as a mean over polarisations. That is summed over the 3 transitions within about 0.03 eV of the lowest. The first transition at that point whose mean Kane energy is 1 eV or more lies 0.46 eV higher.", "Some polarisation reaches 1 per μm at 2.75 eV, and at 3.32 eV all of them do, a spread of 0.57 eV. The first polarisation lies along a and the last perpendicular to the ab plane, 86° apart.", "Up to 10 eV, the mean ε₂, smoothed, has peaks of 8.7 at 5.0 eV and 8.5 at 7.4 eV.", "The mean index rises by 0.1503 from 656 to 486 nm, for an Abbe number of 11.3, which doesn't count, since the crystal absorbs at or near those wavelengths.", "Sunlight (AM1.5G) offers 4.2 mA/cm² above the band gap of 2.68 eV, of which a film 500 nm thick on a mirror, with no reflection at its front, absorbs 3.2. With only the radiative loss of a perfect absorber with that gap, a film's efficiency would be 6.9%."]}, "run_times": {"this_property": ["HSE06 single point with band energies (20 atoms, 30 k-points, bands at 6 k-points): 43 s on 16 vCPUs (AMD EPYC).", "r²SCAN+rVV10 single point with independent-particle optics, 2 runs (20 atoms, 50 k-points): 24 s (1 k-point for the optics, 33 empty bands) and 3.4 min (80 empty bands) on 16 vCPUs (AMD EPYC).", "Together these used 72 vCPU-minutes."]}}